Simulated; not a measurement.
{"what": "Modifying a surface, as before an etch: added HCl, on Ge(110), with one H on each top Ge atom", "coverage": "2 HCl molecules in the cell, which is 1.5 per nm², or 1/3 for each (1×1) cell of the unreconstructed face", "series": "The coverage changes, through 1, 2, 3, 4 and 6 in the cell.", "method": "Plane-wave PAW DFT in our DFT code, with a smooth cutoff centred on 570 eV, a Γ-centred 3×3 mesh, a dipole correction, and Gaussian smearing of 0.02 eV, extrapolated to zero. Slabs and gases were relaxed in r²SCAN+rVV10. RPBE, rev-vdW-DF2 and HSE06 are single points on the r²SCAN+rVV10 structures and lattice, and of those only rev-vdW-DF2 has dispersion. The cell keeps the untreated lattice, so a modified layer can be strained. Energies have no zero-point, thermal or spin–orbit terms, and none is a barrier. Each slab's energy had a search for lower electronic states, spin-polarised ones included (a lighter one in HSE06). Each gas is the lowest of a few shapes, in each functional's own lowest spin, which needn't be the measured ground state.", "starting_surface": "Ge₆₀H₂₄, over 135.8 Å². The slab was cut from the bulk crystal, with 5 atomic layers and an H-capped back. The lowest layer and its H are held.", "search": "Basin hopping with short anneals, on the learned potentials PET-MAD-XS and PET-MAD-S (1.6), which have no spin, tried 5,242 structures, with the added atoms on the surface, in its bonds and beneath it. From the lowest, 400 more were tried on another learned potential. The lowest structures on like materials and with other added elements were also tried here, first on a learned potential. The surface's own atoms could move, but none was added or lost. A structure didn't count if a molecule had come off (but for a hydride that hydrogen bonds hold), if two like added atoms had bonded, if one lay among the held atoms, or if it stood over 6 Å above the starting top. DFT calculated 21 of them and relaxed 20, with PET-MAD-S choosing the optimiser's steps. The lowest in this cell needn't be the real surface's form, nor one that it can reach.", "known_errors": "This kind's check against measurements passed for structures, and missed for energies and levels. In r²SCAN+rVV10, 25 bond lengths of adatoms on metals, Si and Ge were off by a mean 1.3% (0.03 Å), and the commonest site was right in all 30 layers, though for I on Ni(100) the lowest structure was a rebuilt one, and not the measured overlayer. It overbound H, O, Cl and I on metals by a mean 12% of the bond to the free atom (0.41 eV in 14 cases, against a mark of 8%), and by 28% in the four with a halogen. On those 14, rev-vdW-DF2 erred by 12% and RPBE by 5%. They take the lowest calculated coverage, which can be below the measured one. In r²SCAN+rVV10, eight changes of a work function, ionisation energy or electron affinity were off by a mean 38% (0.51 eV, against a mark of 25%), and 11 of 12 measured signs were right. The largest error was 87% (2.6 eV), for O on diamond, where the search found a rebuilt layer that the real surface needn't have. No binding energy was checked on a semiconductor. Against nine measured enthalpies of reactions among main-group gases, the bare electronic energies were off by a mean 2% (0.16 eV) in r²SCAN+rVV10, 8% in RPBE, 5% in rev-vdW-DF2 and 2% in HSE06. Against four of tungsten's fluorides, which also lack spin–orbit coupling, r²SCAN+rVV10 overbound by a mean 7% (0.9 eV). Removal energies haven't been checked against measurements, and aren't etch rates. They can jump by several eV between coverages, with how well the hole heals. Of about 1,600 whose remaining atoms another calculation also reached, a fifth were over 10% lower with the rest in its lowest known form. RPBE's removal energies can be far below the others'. In one test each on Si, TiN and HfO₂, relaxing the slabs in RPBE at its own volume raised them by 1, 5 and 19% (up to 0.65 eV), which closed under a fifth of that difference. A second search, twice as hard and from another seed, ended over 0.05 eV a cell above or below the first in 3 of 78 plain overlayers, and in 33 of 76 rebuilt layers. Those 33 differed by a median 3% of the mean reaction energy (0.04 eV), and four by over 10%. On the same structures and one k-point, VASP differed from our DFT code by a mean 0.7% in both 173 reaction energies (0.01 eV) and 100 removal energies (0.03 eV). Lower structures can still have been missed. A rebuilt layer's shift of levels depends on the structure that its search ended in, which all the methods share. In 76 such layers a second search moved it by a mean 22% (0.24 eV) in r²SCAN+rVV10, and by up to 2 eV, with a change of sign. It moved 78 plain overlayers' shifts by a mean 4%, and seven of those by 0.05 to 0.5 eV.", "lowest_structure_in_r²SCAN+rVV10": "Back bonds broken in the cell: 2. Added atoms that lie beneath a neighbour: 0. Atoms other than H, N, O, S and halogens that lie over 1.2 Å from the starting places that they best match: 1 Ge (up to 3.9 Å; 1 lifted by over 1.5 Å, and at most 2.3). Still whole: 0 of the 2 HCl.", "reaction_energies_eV (negative is downhill)": [{"reaction": "HCl(g) → HCl(surface, split or whole)", "mean_from_the_starting_surface": {"r²SCAN+rVV10": -0.3, "RPBE": 0.08, "rev-vdW-DF2": -0.27, "HSE06": -0.07}, "methods_on_its_sign": "they disagree, though the two with dispersion agree", "mean_from_1_to_2_in_the_cell": {"r²SCAN+rVV10": -0.42, "RPBE": -0.07, "rev-vdW-DF2": -0.39, "HSE06": -0.23}}], "taking_off_an_atom": {"about": "The energy to take one atom of the surface into the gas, alone or with ligands from within 5 Å. PET-MAD-S ranked up to 12 unlike atoms that have enough within that reach, mostly with only their own and the nearest others, and DFT relaxed what the easiest of those left behind. That had no further search, so each value is an upper bound on its reaction's energy in this cell. A lone atom was taken from a modified site. Bonds and moves are net changes, since a like atom can drop into the hole. Only these products were tried.", "from_this_surface": [{"leaves_as": "GeH₃(g)", "its_unpaired_electrons_in_r²SCAN+rVV10": 1, "energy_eV": {"r²SCAN+rVV10": 2.54, "RPBE": 1.97, "rev-vdW-DF2": 2.45, "HSE06": 2.39}, "methods_on_the_sign": "they agree", "bonds_cut": {"Ge–Ge": 1, "Ge–H": 2}, "net_bonds_gained_by_the_rest": {"Ge–H": 1}, "its_ligands": "It had 3 of its 3 ligands, but by the net change it left 1 of those behind, and took 1 from other atoms.", "atoms_tried": 12, "largest_move_of_the_rest_Å": 1.74}, {"leaves_as": "GeCl₂(g)", "its_unpaired_electrons_in_r²SCAN+rVV10": 0, "energy_eV": {"r²SCAN+rVV10": 3.7, "RPBE": 1.8, "rev-vdW-DF2": 2.78, "HSE06": 3.15}, "methods_on_the_sign": "they agree", "bonds_cut": {"Ge–Ge": 3, "Ge–H": 1, "Ge–Cl": 2}, "net_bonds_gained_by_the_rest": {"Ge–H": 2, "Ge–Ge": 1}, "its_ligands": "It had none of its 2 ligands, and took 2 from other atoms.", "atoms_tried": 4, "largest_move_of_the_rest_Å": 2.6, "with_the_rest_in_its_lowest_known_form": {"about": "Another calculation reached a lower structure of the remaining atoms, by taking GeF₂ off the surface with added HF (2 in the cell), in another structure of that surface. Getting there from this one may take several hops, which weren't calculated.", "energy_eV": {"r²SCAN+rVV10": 1.18, "RPBE": 0.22, "rev-vdW-DF2": 0.94, "HSE06": 0.69}}}], "from_the_starting_surface": [{"leaves_as": "GeH(g)", "its_unpaired_electrons_in_r²SCAN+rVV10": 1, "energy_eV": {"r²SCAN+rVV10": 5.27, "RPBE": 4.0, "rev-vdW-DF2": 4.51, "HSE06": 5.09}, "methods_on_the_sign": "they agree", "bonds_cut": {"Ge–Ge": 3}, "net_bonds_gained_by_the_rest": {"Ge–Ge": 2}, "its_ligands": "It had 1 of its 1 ligand already.", "atoms_tried": 2, "largest_move_of_the_rest_Å": 1.29, "doubts": ["Some of these results are doubtful; see the notes after them."], "notes_on_the_results": {"doubts": ["It has little or no gap in r²SCAN+rVV10, and the mesh was chosen for a slab with one."]}}]}, "the_modified_layer": {"about": "All in r²SCAN+rVV10, as means over each group. For the surface's own atoms, two numbers are the values before and after the modification. Bonds are judged by distance. A back bond joins two of the starting surface's atoms, other than H and terminal groups, and counts as broken once it's 25% longer or another atom has gone into it. ICOHP (more negative for a stronger covalent bond, and not a bond energy) and the bond order ICOBI come from our DFT code's own, still provisional projection, and compare only between bonds of the same elements. Bader's charges are left out where their basins are in doubt. Löwdin's depend on the projection, and show only trends.", "added_atoms": [{"atoms": "2 Cl, bonded to 1 Ge", "height_over_those_Å": 1.8, "Bader_charge_e": -0.58, "Löwdin_charge_e": -0.28, "Cl–Ge": {"length_Å": 2.209, "ICOHP_eV": -5.72, "ICOBI": 0.82}}, {"atoms": "2 H, bonded to 1 Ge", "height_over_those_Å": 0.3, "Bader_charge_e": -0.3, "Löwdin_charge_e": -0.03, "H–Ge": {"length_Å": 1.521, "ICOHP_eV": -6.1, "ICOBI": 0.95}}], "lowest_and_highest_added_atom_over_the_starting_top_Å": [-0.6, 1.18], "mean_distance_to_the_nearest_like_added_atom_Å": {"H": 4.76, "Cl": 6.85}, "the_surface's_atoms": [{"atoms": "2 Ge, bonded to 1 Cl of the added atoms", "rise_Å": -0.07, "Bader_charge_e": [0.31, 0.43], "change_of_Löwdin_charge_e": 0.21, "back_bonds_an_atom": {"before": 3.0, "kept": 3.0}, "kept_back_bonds": {"to": "Ge", "length_Å": [2.433, 2.427], "ICOHP_eV": [-5.32, -5.36], "ICOBI": [0.921, 0.892]}}, {"atoms": "1 Ge, bonded to 1 H of the added atoms", "rise_Å": 0.17, "Bader_charge_e": [0.31, 0.64], "change_of_Löwdin_charge_e": 0.08, "back_bonds_an_atom": {"before": 3.0, "kept": 2.0, "broken": 1.0}, "kept_back_bonds": {"to": "Ge", "length_Å": [2.433, 2.424], "ICOHP_eV": [-5.32, -5.35], "ICOBI": [0.921, 0.934]}}, {"atoms": "1 lifted Ge, bonded to 1 H of the added atoms", "rise_Å": 2.33, "Bader_charge_e": [0.31, 1.0], "change_of_Löwdin_charge_e": 0.2, "back_bonds_an_atom": {"before": 3.0, "kept": 1.0, "broken": 2.0}, "kept_back_bonds": {"to": "Ge", "length_Å": [2.431, 2.422], "ICOHP_eV": [-5.32, -5.33], "ICOBI": [0.921, 0.948]}}], "broken_back_bonds_in_the_cell": 2}, "levels_eV": {"about": "The edges are the highest filled and lowest empty levels on the mesh, from the vacuum over the top face. The whole slab's are often states of its untreated back, so the upper half's take only levels with a third or more of their weight above about the starting slab's middle, and can jump by 1 eV or more as a level crosses that share. They are a thin slab's, which may be surface states, and aren't the bulk's ionisation energy or electron affinity.", "edges": {"r²SCAN+rVV10": {"before": {"whole_slab": [-4.43, -3.41], "upper_half": [-4.43, -3.41]}, "after": {"whole_slab": [-4.89, -3.77], "upper_half": [-4.89, -3.77]}}, "HSE06": {"before": {"whole_slab": [-4.59, -3.19], "upper_half": [-4.59, -3.19]}, "after": {"whole_slab": [-5.07, -3.57], "upper_half": [-5.07, -3.57]}}}, "rise_of_the_vacuum_level_over_the_held_atoms'_potential": {"r²SCAN+rVV10": 0.44, "RPBE": 0.42, "rev-vdW-DF2": 0.42, "HSE06": 0.46}}, "other_structures": {"others_that_r²SCAN+rVV10_relaxed_to_within_0.01_to_0.2_eV_a_cell": 5, "some_with_other_sites_or_bonds (which needn't be the next lowest)": [{"r²SCAN+rVV10_energy_above_this_one_eV_a_cell": 0.01, "added_atoms": "2 Cl bonded to 1 Ge; 2 H bonded to 1 Ge. Broken bonds of the surface's own: 3. New ones: 1."}]}, "structure": {"about": "Relaxed in r²SCAN+rVV10, in Cartesian Å, and without its 48 deepest atoms.", "cell": [[12.0, 0.0, 0.0], [0.0, 11.313, 0.0], [0.0, 0.0, 30.0]], "added": ["H 6.49 4.60 13.62", "Cl 9.96 5.92 12.93", "Cl 5.91 0.13 12.89", "H 3.11 7.45 11.85"], "others": ["H 6.62 6.93 14.50", "H 4.43 5.96 13.86", "Ge 5.91 6.01 13.52", "H 8.04 3.63 12.47", "H 12.00 3.66 12.47", "H 8.12 9.35 12.47", "H 3.98 3.68 12.46", "H 11.98 9.37 12.45", "H 10.02 0.48 12.44", "H 2.01 0.47 12.41", "H 1.34 5.81 12.39", "Ge 1.80 6.85 11.35", "Ge 6.13 7.00 11.32", "H 4.94 7.96 11.24", "Ge 8.04 2.77 11.21", "Ge 0.00 2.79 11.21", "Ge 8.02 8.49 11.20", "Ge 10.02 1.38 11.20", "Ge 3.97 2.81 11.20", "Ge 0.04 8.49 11.19", "Ge 1.99 1.40 11.18", "Ge 5.99 1.46 11.13", "Ge 10.02 7.15 11.09", "H 3.86 9.17 10.45", "Ge 6.02 5.64 9.29", "Ge 2.00 5.65 9.24", "Ge 8.01 4.22 9.24", "Ge 4.01 4.25 9.23", "Ge 0.02 4.21 9.23", "Ge 7.99 9.90 9.22", "Ge 10.00 11.29 9.21", "Ge 10.02 5.62 9.20", "Ge 0.02 9.90 9.20", "Ge 5.99 11.31 9.19", "Ge 1.97 0.05 9.17", "Ge 3.95 9.98 9.15"]}, "beyond_DFT": {"method": "The RPA is exact exchange and the random-phase approximation's correlation on PBEsol's orbitals, in our DFT code, as single points without spin on the r²SCAN+rVV10 structures, and rSE adds renormalised single excitations. The slabs have one shifted k-point, or 2×2 where that needed a large correction, and 10 Å or more of vacuum, and the response a cutoff of 200 eV, with our DFT code's own corrections for the mesh and that cutoff. A 2×2 mesh moved three such energies by at most 2%, and six with large corrections by 1 to 22% (about 0.02 eV at most). 400 eV moved three on Si(100) by about 1%. These values haven't been checked against measurements.", "k_mesh": "2×2", "reaction": "HCl(g) → HCl(surface, split or whole)", "mean_from_the_starting_surface_eV": {"RPA": -0.14, "RPA+rSE": -0.34}}, "run_times": ["r²SCAN+rVV10 relaxation of the starting surface in our DFT code, with other functionals' single points (84 atoms): 1,181 s on 16 vCPUs (AMD EPYC).", "r²SCAN+rVV10 relaxations of a gas in our DFT code, with other functionals' single points, 4 runs (2 to 4 atoms): 227 to 582 s each on 8 vCPUs (AMD EPYC).", "relaxations with the treatment undone, on the learned potential PET-MAD-S (1.6): 28 s on 16 vCPUs (AMD EPYC 9755).", "r²SCAN+rVV10 relaxations of the surfaces that products leave behind, in our DFT code, with other functionals' single points (82 atoms): 1,580 s on 16 vCPUs (AMD EPYC).", "HSE06 single points in our DFT code, from r²SCAN+rVV10's states, 3 runs (84 to 88 atoms): 70 to 150 s each on one H100.", "a look for atoms to remove, on the learned potential PET-MAD-S (1.6): 17 s on 16 vCPUs (Intel Xeon).", "basin hopping on the learned potentials PET-MAD-XS and PET-MAD-S (1.6), 2 runs (88 atoms): 844 to 852 s each on 16 vCPUs (AMD EPYC).", "random changes to structures, with no calculation, 2 runs: 6 s each on 4 vCPUs (AMD EPYC).", "relaxations with a learned potential, and not DFT, 5 runs (88 atoms): 1 to 16 s each on one shared H100.", "r²SCAN+rVV10 relaxations of a coverage's candidates in our DFT code, with other functionals' single points, 2 runs (88 atoms): 1,649 to 3,406 s each on 16 vCPUs (AMD EPYC, AMD EPYC 9755).", "r²SCAN+rVV10 relaxations of the surfaces that products leave behind, in our DFT code, with other functionals' single points, 2 runs (84 atoms): 3,084 to 4,773 s each on 32 vCPUs (AMD EPYC 9755).", "the RPA on PBEsol's orbitals, in our DFT code, 5 runs (2 to 88 atoms): 12 to 418 s each on one H100."]}